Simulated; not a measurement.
{"formula": "SrGe2O3S2", "space_group": "P2_1/c", "property": "spin–orbit splittings at the band edges", "method": {"name": "r²SCAN with spin–orbit coupling", "program": "dft", "known_error": "In our tests on 11 semiconductors with no atom heavier than tellurium, r²SCAN's split-off energies were typically 5% under the measured ones (in Carrier and Wei, arXiv:cond-mat/0403409), while its gaps are usually too narrow, and its spin splittings have had only one test against measurement (Sakano et al., arXiv:1205.3005)."}, "notes": ["The bands, and so the gap, were made self-consistent with spin–orbit coupling, with no atom moved.", "The crystal has an inversion, which with time reversal keeps every level twofold, so no band's spins are split.", "Coordinates of k are in the reciprocal axes of the conventional cell.", "The remaining notes are on the crystal's structure and ground state.", "The gap in r²SCAN is typically 20 to 30% too narrow, by our tests."], "values": {"r²SCAN_gap_without_the_coupling_eV": 3.13, "r²SCAN_gap_with_the_coupling_eV": 3.13, "valence_top_at": "near k = (0.21, 0, 0.33)", "conduction_bottom_at": "Γ", "valence_spin_splitting_meV": 0, "valence_spin_splitting_coefficient_α_eV_Å": 0, "conduction_spin_splitting_meV": 0, "conduction_spin_splitting_coefficient_α_eV_Å": 0}, "measured": ["Measured on SrGe2O3S2 (monoclinic): band gap 3.73 eV."], "structure": {"cell": {"a": 7.374, "b": 9.16, "c": 8.848, "beta": 95.02}, "sites": [["Sr", "4e", 0.1666, 0.0914, 0.2757], ["Ge", "4e", 0.3995, 0.7067, 0.4557], ["Ge", "4e", 0.4084, 0.078, 0.749], ["O", "4e", 0.4084, 0.6193, 0.8651], ["O", "4e", 0.4172, 0.2109, 0.8976], ["O", "4e", 0.4972, 0.0858, 0.1729], ["S", "4e", 0.1407, 0.643, 0.516], ["S", "4e", 0.1484, 0.0986, 0.6294]], "relaxed_in": "r²SCAN", "starting_structure": "a calculated one from the Open Quantum Materials Database"}, "ground_state": {"method": "r²SCAN", "program": "dft", "energy_above_hull_meV_per_atom": 0, "magnetic_order": "none"}, "notes_on_the_results": {"notes": ["Without the coupling, neither edge is a threefold level that lies clear of the other bands, so no split-off energy is given."]}, "run_times": {"this_property": ["r²SCAN+SOC single point with band energies (32 atoms, 3×3×3 k-mesh, with a search for the band edges over many further k-points): 40 s on 16 vCPUs (AMD EPYC)."]}}